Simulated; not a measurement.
{"formula": "Ba4ZrSe6", "space_group": "R-3c", "property": "electric field gradients and quadrupole couplings", "method": {"name": "r²SCAN+rVV10", "program": "dft", "known_error": "In our tests on 74 crystals, 83 quadrupole couplings of various elements lay typically 10% from the measured ones, and within 25% four times in five, though small ones can be far off."}, "notes": ["The gradients are for atoms at rest. Vzz is the tensor's principal value of largest size. A coupling is the size of eQVzz/h, for the isotope's tabulated quadrupole moment Q (Stone, IAEA, INDC(NDS)-0833, 2021). A site's number counts its element's sites in the structure's order.", "The remaining notes are on the crystal's structure and ground state.", "The gap in r²SCAN+rVV10 is typically 20 to 30% too narrow, by our tests."], "caution": "Some of these results are doubtful; see the notes after them.", "structure": {"cell": {"a": 12.453, "c": 15.517}, "sites": [["Ba", "6a", 0, 0, 0.25], ["Ba", "18e", 0.3748, 0, 0.25], ["Zr", "6b", 0, 0, 0], ["Se", "36f", 0.0282, 0.1907, 0.3985]], "relaxed_in": "r²SCAN+rVV10", "starting_structure": "a guess, made by putting other elements into another crystal's structure, and relaxing or resizing it with learned potentials"}, "values": {"sites": {"Ba1": {"Vzz_1e21_V_per_m2": -15.8, "asymmetry": 0.0, "Vzz_axis": "along c", "isotope": "137Ba", "quadrupole_coupling_size_MHz": 89.9, "highest_NQR_line_MHz": 44.9}, "Ba2": {"Vzz_1e21_V_per_m2": -6.31, "asymmetry": 0.37, "Vzz_axis": "at 32° to its shortest bond (to Se)", "isotope": "137Ba", "quadrupole_coupling_size_MHz": 36.0, "highest_NQR_line_MHz": 18.4}, "Zr": {"Vzz_1e21_V_per_m2": -0.74, "asymmetry": 0.0, "isotope": "91Zr", "quadrupole_coupling_size_MHz": 3.13, "highest_NQR_line_MHz": 0.939}, "Se": {"Vzz_1e21_V_per_m2": 3.73, "asymmetry": 0.9}}}, "ground_state": {"method": "r²SCAN+rVV10", "program": "dft", "energy_above_hull_meV_per_atom": 0, "magnetic_order": "none"}, "notes_on_the_results": {"notes": ["Where the asymmetry is near 1, Vzz's sign and axis say little."]}, "run_times": {"this_property": ["r²SCAN+rVV10 single point with electric field gradients (22 atoms, 54 k-points): 19 s on 16 vCPUs (AMD EPYC)."]}}